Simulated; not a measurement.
{"formula": "BaLa7Mg5Nb3O24", "space_group": "P1", "property": "band gap", "method": {"name": "HSE06, without phonons or spin–orbit coupling, but for the values that name the coupling", "program": "dft", "known_error": "In our tests on 35 oxides of early transition metals to which it gave over 4 eV, HSE06's gap was always wider than the measured one, mostly an edge of absorption, by 1.0 eV on average."}, "notes": ["Whether the gap is direct is left open, since the calculated cell is nearly 4 copies of a smaller one, whose bands it folds together."], "structure": {"cell": {"a": 5.646, "b": 9.766, "c": 9.802, "alpha": 80.53, "beta": 90.28, "gamma": 73.21}, "sites": [["Ba", "1a", 0.0025, -0.0006, -0.0027], ["La", "1a", 0.1539, 0.7332, 0.3842], ["La", "1a", 0.2388, 0.5088, 0.7357], ["La", "1a", 0.3831, 0.2548, 0.1098], ["La", "1a", 0.5087, 0.9807, 0.5026], ["La", "1a", 0.6344, 0.7404, 0.8472], ["La", "1a", 0.7544, 0.5111, 0.2588], ["La", "1a", 0.8674, 0.2749, 0.6103], ["Mg", "1a", 0.0638, 0.88, 0.6801], ["Mg", "1a", 0.3224, 0.3717, 0.4314], ["Mg", "1a", 0.5661, 0.8738, 0.184], ["Mg", "1a", 0.6928, 0.6265, 0.5548], ["Mg", "1a", 0.8145, 0.378, 0.9304], ["Nb", "1a", 0.1929, 0.6258, 0.0575], ["Nb", "1a", 0.4378, 0.1241, 0.804], ["Nb", "1a", 0.9441, 0.1268, 0.3094], ["O", "1a", 0.0257, 0.039, 0.506], ["O", "1a", 0.088, 0.7262, 0.8639], ["O", "1a", 0.1754, 0.248, 0.3195], ["O", "1a", 0.1652, 0.2731, 0.8732], ["O", "1a", 0.2321, 1.0025, 0.7757], ["O", "1a", 0.2196, -0.0212, 0.2523], ["O", "1a", 0.3526, 0.2205, 0.6086], ["O", "1a", 0.309, 0.5171, 0.2475], ["O", "1a", 0.4085, 0.7763, 0.6286], ["O", "1a", 0.4277, 0.7397, 0.0703], ["O", "1a", 0.4562, 0.4798, 0.9757], ["O", "1a", 0.4592, 0.4993, 0.5378], ["O", "1a", 0.5114, 0.0314, 0.0046], ["O", "1a", 0.5819, 0.7273, 0.3562], ["O", "1a", 0.6568, 0.2514, 0.8225], ["O", "1a", 0.6799, 0.2789, 0.3823], ["O", "1a", 0.7169, 0.9762, 0.7409], ["O", "1a", 0.7119, 1.0118, 0.2866], ["O", "1a", 0.8343, 0.2365, 0.1179], ["O", "1a", 0.7992, 0.5249, 0.7561], ["O", "1a", 0.9156, 0.7586, 0.5751], ["O", "1a", 0.9255, 0.7557, 0.143], ["O", "1a", 0.9751, 0.4771, 0.4794], ["O", "1a", 0.9764, 0.4982, 0.0427]], "relaxed_in": "r²SCAN", "starting_structure": "a calculated one from the Materials Project"}, "values": {"band_gap_eV": 4.71, "gap_type": null, "least_direct_gap_eV": null, "band_gap_with_spin_orbit_eV": 4.71}, "ground_state": {"method": "r²SCAN", "program": "dft", "energy_above_hull_meV_per_atom": 14, "band_gap_eV": 3.64, "magnetic_order": "none"}, "notes_on_the_results": {"notes": ["Spin–orbit coupling doesn't change the gap in r²SCAN on this structure, and so is taken not to change HSE06's."]}, "run_times": {"this_property": ["HSE06 single point with band energies (40 atoms, 12 k-points, bands at 1 k-point): 9.2 min on 16 vCPUs (AMD EPYC).", "r²SCAN+SOC single point with band energies (40 atoms, 16 k-points, with a search for the band edges): 67 min on 16 vCPUs (AMD EPYC).", "Together these used 20 vCPU-hours.", "Of these, the runs added for a study of the band edges with spin–orbit coupling used 18 vCPU-hours."]}}